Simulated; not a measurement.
{"formula": "V4Pt5Zn", "space_group": "P4/mmm", "property": "relaxed structure and formation energy", "method": {"name": "r²SCAN", "program": "dft", "known_error": "On magnetic metals in our tests, it missed measured formation enthalpies by 0.08 eV per atom and volumes by 2% on average. Its competing phases and elements may have used any of our builds. Put on one zero, their energies agreed within 0.13 meV per atom in nine of ten, but about one magnetic run in fifty ended in another state."}, "notes": ["A learned potential took the relaxation's first steps, and DFT finished it. No distortion of lower symmetry was looked for, except any that an order of spins or orbitals brings, so the crystal may be unstable against one.", "The values with spin–orbit coupling rest on a further run, with no atom moved and the spins started along c. All the others leave it out.", "The hull is built from a list of measured and predicted phases of these elements, in the same method. Most of those were relaxed by a learned potential and then loosely by DFT, which in a few left the potential's cell as it was.", "In our tests the cohesive energies of 22 transition metals missed by 0.4 eV per atom on average, and a compound carries its elements' errors in proportion.", "The states at the Fermi level are averaged over about 0.1 eV.", "A label such as V1 counts that element's sites, in the structure's order.", "The formation energy is relative to bcc V, fcc Pt and hcp Zn.", "Our list of phases has no other structure of this formula, so none was compared."], "caution": "Some of these results are doubtful; see the notes after them.", "structure": {"cell": {"a": 2.732, "c": 19.054}, "sites": [["V", "2g", 0, 0, 0.1012], ["V", "2g", 0, 0, 0.3032], ["Pt", "1c", 0.5, 0.5, 0], ["Pt", "2h", 0.5, 0.5, 0.202], ["Pt", "2h", 0.5, 0.5, 0.4009], ["Zn", "1b", 0, 0, 0.5]], "relaxed_in": "r²SCAN", "before_relaxation": {"source": "a calculated one from the Alexandria database", "space_group": "P4/mmm", "cell": {"a": 2.735, "c": 19.236}, "sites": [["V", "2g", 0, 0, 0.1007], ["V", "2g", 0, 0, 0.3022], ["Pt", "1c", 0.5, 0.5, 0], ["Pt", "2h", 0.5, 0.5, 0.2013], ["Pt", "2h", 0.5, 0.5, 0.3981], ["Zn", "1b", 0, 0, 0.5]]}}, "values": {"formation_energy_eV_per_atom": -0.639, "energy_above_hull_meV_per_atom": 30, "cohesive_energy_eV_per_atom": 5.5, "band_gap_eV": 0.0, "states_at_fermi_level_per_eV_per_atom": 0.64, "unenhanced_sommerfeld_coefficient_mJ_per_K2_per_mol_of_atoms": 1.52, "density_g_per_cm3": 14.53, "volume_Å3_per_atom": 14.22, "magnetic_order": "antiferromagnetic", "kind_of_order_is_decided_in_this_method": true, "net_moment_μB_per_formula_unit": 0.0, "formation_energy_with_spin_orbit_eV_per_atom": -0.63, "band_gap_with_spin_orbit_eV": 0.0, "states_at_fermi_level_with_spin_orbit_per_eV_per_atom": 0.62, "dimensions_of_bonding": 3, "is_polar": false, "nearest_neighbours_Å": {"V–Pt": 2.68, "Pt–Zn": 2.7}, "neighbours": {"V1": "8 Pt (4 at 2.72 and 4 at 2.73 Å) and 4 V at 2.73 Å [cuboctahedron]", "V2": "8 Pt (4 at 2.68 and 4 at 2.73 Å) and 4 V at 2.73 Å [cuboctahedron]", "Pt1": "8 V at 2.73 Å and 4 Pt at 2.73 Å [cuboctahedron]", "Pt2": "8 V (4 at 2.72 and 4 at 2.73 Å) and 4 Pt at 2.73 Å [cuboctahedron]", "Pt3": "4 V at 2.68 Å, 4 Zn at 2.70 Å and 4 Pt at 2.73 Å [cuboctahedron]", "Zn": "8 Pt at 2.70 Å and 4 Zn at 2.73 Å [cuboctahedron]"}, "shortest_distances_of_other_pairs_Å": {"V–Zn": 3.75}, "lowest_mixture_of_other_formulas": [{"formula": "VPt", "space_group": "Pmma", "share_of_atoms": 0.8, "formation_energy_eV_per_atom": -0.678, "structure_is_from": "the Materials Project"}, {"formula": "PtZn", "space_group": "P4/mmm", "share_of_atoms": 0.2, "formation_energy_eV_per_atom": -0.632, "structure_is_from": "the Materials Project"}], "energy_above_that_mixture_meV_per_atom": 30}, "notes_on_the_results": {"notes": ["Only some starts reach its moments, and DFT often gives such a metal moments that the real one lacks, so this one's may not be real."]}, "run_times": {"relaxation_and_ground_state": ["The learned potential PET-OMat, first guess at the structure, which DFT may not use (10 atoms): 9 s on 4 vCPUs (AMD EPYC).", "r²SCAN single point, 11 runs (10 atoms): from 10 s (400 k-points, light settings) to 48 s (324 k-points, spin-polarised, light settings) on 4 vCPUs, summing to 3.5 min.", "r²SCAN single point, 13 runs (spin-polarised): from 16 s (20 atoms, 162 k-points, light settings) to 93 s (40 atoms, 98 k-points, light settings) on 16 vCPUs (AMD EPYC), summing to 7.0 min.", "r²SCAN relaxation, 2 runs (10 atoms, 256 k-points): 23 s (5 steps) and 25 s (6 steps) on 4 vCPUs.", "r²SCAN relaxation, 5 runs (20 atoms, spin-polarised): from 33 s (169 k-points, 5 steps) to 53 s (392 k-points, 4 steps) on 16 vCPUs (AMD EPYC), summing to 3.5 min.", "r²SCAN single point with band energies (20 atoms, 392 k-points, bands at 103 k-points, spin-polarised): 57 s on 16 vCPUs (AMD EPYC).", "r²SCAN single point with density of states (20 atoms, 81 k-points, 648-point k-mesh for the density of states, spin-polarised): 26 s on 16 vCPUs (AMD EPYC).", "r²SCAN+SOC single point with density of states (20 atoms, 81 k-points, 648-point k-mesh for the density of states): 87 s on 16 vCPUs (AMD EPYC).", "Together these used 3.9 vCPU-hours."]}}